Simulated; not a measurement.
{"formula": "BaPtGa", "space_group": "P2_13", "property": "surface energy and work function", "of": {"face": "(1 0 0)", "termination": "BaGa, with Pt at 0.47 Å beneath it as cut"}, "method": {"name": "r²SCAN on a slab", "program": "dft", "known_error": "In our r²SCAN tests, work functions were 0.2 eV too low on average and up to 0.7 (37 faces of 16 crystals), and five elements' mean surface energies within 21% of measurement; compounds' are untested."}, "notes": ["The surface stress is rough: in our test on one face of a metal, it went from 0.8 to 1.9 N/m with the mesh and the thickness.", "The cut breaks 16.9 Ba–Ga (3.66 to 3.71 Å), 8.5 Ba–Pt (3.11 to 3.41 Å) and 4.2 Pt–Ga (2.48 Å) bonds per nm², for the two new faces together.", "The slab is bare and stoichiometric. A learned potential (PET-OMat) chose its cut and starting positions, from which r²SCAN relaxed it. A reconstruction may have been missed, and no other thickness was tried.", "The values leave out spin–orbit coupling."], "structure": {"cell": {"a": 6.873}, "sites": [["Ba", "4a", 0.0954, 0.0954, 0.0954], ["Pt", "4a", 0.8338, 0.8338, 0.8338], ["Ga", "4a", 0.4006, 0.4006, 0.4006]], "relaxed_in": "r²SCAN", "starting_structure": "a calculated one, made by putting other elements into a structure from the Materials Project or the Crystallography Open Database and relaxing it with the learned potential PET-OMat", "slab": {"atoms": 24, "thickness_A": 13.7, "surface_cell": {"a": 6.87, "b": 6.87, "gamma": 90.0}}}, "values": {"surface_energy_J_per_m2": 0.85, "work_function_eV": 2.68, "tensile_surface_stress_averaged_over_directions_N_per_m": 0.6, "outer_atoms_move_out_from_slab_middle_A": {"Ga": -0.11, "Ba": -0.07}}, "ground_state": {"method": "r²SCAN", "program": "dft", "energy_above_hull_meV_per_atom": 0, "magnetic_order": "none"}, "notes_on_the_results": {"notes": ["Another cut of this face gives 0.79 J/m²."]}, "run_times": {"this_property": ["The learned potential PET-OMat, first guess at the structure, which DFT may not use (12 atoms): 8 s on 4 vCPUs (AMD EPYC).", "The learned potential PET-OMat, screening and relaxations of candidate slabs, 3 runs (at most 112 atoms): from 63 s (1 face) to 2.3 min (9 faces) on 16 vCPUs, summing to 4.6 min.", "r²SCAN relaxation in a fixed cell, 5 runs (cell with vacuum): from 23 s (36 atoms, 16 k-points, 5 steps) to 1.8 min (36 atoms, 24 k-points, 6 steps) on 16 vCPUs (AMD EPYC), summing to 4.7 min.", "r²SCAN single point, 6 runs: from 25 s (12 atoms, 640 k-points) to 2.2 min (24 atoms, 64 k-points, cell with vacuum) on 16 vCPUs, summing to 6.3 min.", "r²SCAN single point (12 atoms, 672 k-points): 3.0 min on 4 vCPUs (Intel Xeon 6975P-C).", "r²SCAN single point (12 atoms, 612 k-points): 5 s on one H100 GPU.", "Together these used 4.4 vCPU-hours and 5 s of an H100.", "These runs were for 5 cuts of its faces together."]}}